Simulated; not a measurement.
{"formula": "BaHfSe3", "space_group": "C2/c", "property": "relaxed structure and formation energy", "method": {"name": "r²SCAN+rVV10", "program": "dft"}, "notes": ["A learned potential took the relaxation's first steps, and DFT finished it. No distortion of lower symmetry was looked for, except any that an order of spins or orbitals brings, so the crystal may be unstable against one.", "The values with spin–orbit coupling rest on a further run, with no atom moved. All the others leave it out.", "The hull is built from a list of measured and predicted phases of these elements, in the same method. Most of those were relaxed by a learned potential and then loosely by DFT, which in a few left the potential's cell as it was.", "In our tests the cohesive energies of 22 transition metals missed by 0.4 eV per atom on average, and a compound carries its elements' errors in proportion.", "A label such as Se1 counts that element's sites, in the structure's order.", "The formation energy is relative to bcc Ba, hcp Hf and trigonal Se.", "Its two gaps alone don't show whether spin–orbit coupling has inverted the bands.", "With spin–orbit coupling a gap in r²SCAN+rVV10 is usually too narrow, unless the bands are inverted, so it needn't be nearer the real one than the gap without."], "caution": "Some of these results are doubtful; see the notes after them.", "structure": {"cell": {"a": 7.156, "b": 12.408, "c": 6.467, "beta": 100.46}, "sites": [["Ba", "4e", 0, 0.3238, 0.25], ["Hf", "4a", 0, 0, 0], ["Se", "4e", 0, 0.8285, 0.25], ["Se", "8f", 0.2388, 0.4167, 0.6973]], "relaxed_in": "r²SCAN+rVV10", "before_relaxation": {"source": "a calculated one from the Alexandria database", "space_group": "C2/c", "cell": {"a": 7.265, "b": 12.536, "c": 6.516, "beta": 100.54}, "sites": [["Ba", "4e", 0, 0.3238, 0.25], ["Hf", "4a", 0, 0, 0], ["Se", "4e", 0, 0.8294, 0.25], ["Se", "8f", 0.2409, 0.4162, 0.6973]]}}, "values": {"formation_energy_eV_per_atom": -1.899, "energy_above_hull_meV_per_atom": 44, "cohesive_energy_eV_per_atom": 5.3, "band_gap_eV": 0.19, "gap_is_direct": true, "least_direct_gap_eV": 0.19, "density_g_per_cm3": 6.5, "volume_Å3_per_atom": 28.24, "magnetic_order": "none", "formation_energy_with_spin_orbit_eV_per_atom": -1.898, "band_gap_with_spin_orbit_eV": 0.05, "least_direct_gap_with_spin_orbit_eV": 0.05, "dimensions_of_bonding": 3, "is_polar": false, "nearest_neighbours_Å": {"Hf–Se": 2.66, "Ba–Se": 3.29}, "neighbours": {"Ba": "10 Se at 3.29 to 3.75 Å [2 more Se at 4.39 Å]", "Hf": "6 Se (4 at 2.66 and 2 at 2.67 Å) and 2 Hf at 3.23 Å [HfSe₆ octahedron, angles 87 to 93°]", "Se1": "2 Hf at 2.67 Å (74° apart) and 4 Ba (2 at 3.58 and 2 at 3.75 Å)", "Se2": "2 Hf at 2.66 Å (75° apart) and 3 Ba (1 at 3.29, 1 at 3.51 and 1 at 3.69 Å)"}, "lowest_mixture_of_other_formulas": [{"formula": "Ba4HfSe6", "space_group": "R-3c", "share_of_atoms": 0.55, "formation_energy_eV_per_atom": -2.208, "structure_is_from": "our own calculations"}, {"formula": "HfSe2", "space_group": "P-3m1", "share_of_atoms": 0.45, "formation_energy_eV_per_atom": -1.545, "structure_is_from": "the Materials Project"}], "energy_above_that_mixture_meV_per_atom": 11}, "notes_on_the_results": {"notes": ["With a gap as narrow as this crystal's, r²SCAN+rVV10 can put the wrong valley lowest, as it does in Ge.", "In a separate calculation of its elastic constants at 0 K, a strain lowered the structure's energy, so it came out mechanically unstable. These values are for it undistorted.", "Through its 10 Se, Ba shares faces with 2 Ba and 4 Hf, edges with 4 Ba and 2 Hf, and corners with 8 Ba and 4 Hf. Through its 6 Se, Hf shares faces with 4 Ba and 2 Hf, edges with 2 Ba, and corners with 4 Ba.", "The crystal lies 44 meV per atom above another structure of this formula, one from our own calculations in space group Pnma. That structure has a formation energy of −1.942 eV per atom and 27.0 Å³ per atom, and is listed with 20 atoms in its primitive cell. On its own mesh of k-points, that structure's gap is 0.7 eV in r²SCAN+rVV10 (a full calculation, which looks between those k-points, may find it up to 1 eV narrower, or closed).", "No moments survive from a start with parallel spins.", "The band gap is direct, at Γ.", "In r²SCAN+rVV10, a gap as narrow as this crystal's is often half the real one, or less."], "on_the_method": {"known_error": "On compounds with a large volume per atom in our tests, it missed measured formation enthalpies by 0.06 eV per atom and volumes by 1.7% on average. Its competing phases and elements may have used any of our builds. Put on one zero, their energies agreed within 0.13 meV per atom in nine of ten, but about one magnetic run in fifty ended in another state."}}, "run_times": {"relaxation_and_ground_state": ["The learned potential PET-MAD, first guess at the structure, which DFT may not use (10 atoms): 21 s on 4 vCPUs (AMD EPYC).", "r²SCAN+rVV10 single point, 5 runs (10 atoms): from 9 s (45 k-points, light settings) to 33 s (135 k-points) on 4 vCPUs (AMD EPYC), summing to 90 s.", "r²SCAN+rVV10 single point (10 atoms, 192 k-points): 13 s on 16 vCPUs (AMD EPYC).", "r²SCAN+rVV10 relaxation (10 atoms, 80 k-points, 5 steps): 9 s on 16 vCPUs (AMD EPYC).", "r²SCAN+rVV10 single point with band energies (10 atoms, 80 k-points, bands at 146 k-points): 16 s on 16 vCPUs (AMD EPYC).", "r²SCAN+rVV10 single point with band energies (10 atoms, 80 k-points, bands at 13 k-points): 17 s on 4 vCPUs (AMD EPYC).", "r²SCAN+rVV10+SOC single point with band energies, 2 runs (10 atoms, 45 k-points): 15 s (bands at 11 k-points) and 22 s (with a search for the band edges over many further k-points) on 16 vCPUs (AMD EPYC).", "Together these used 29 vCPU-minutes."]}}